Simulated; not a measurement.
{"subject": "Diffusion of one Cu adatom on Al(111) with Sb in a quarter of its top layer", "series": ["Adatoms on Al(111) with Sb in a quarter of its top layer, in which the adatom changes", "Cu adatoms on Al(111), with a solute in a quarter of its top layer, in which the solute changes"], "substrate": "The cell has Al₆₀Sb₄ and one adatom, in 11.28 × 11.28 Å at 60°, and is 22.4 Å high. It was cut from the fcc crystal (a = 3.990 Å in r²SCAN+rVV10), with close-packed rows along x, and its lowest 32 atoms are held. The added element's arrangement is a chosen model, p(2×2), and wasn't compared with others, such as mixed, clustered or misfitted ones. The clean slab was relaxed in each semilocal method, also from one random shake, which found nothing lower by over 0.02 eV. No other reconstruction was tried, whatever the real face does.", "method": {"r²SCAN+rVV10": "Plane-wave PAW in the DFT code, with a cutoff of 450 eV (the middle of a smooth one), 3 × 3 k-points centred on Γ, Gaussian smearing of 0.15 eV extrapolated to zero, and a dipole correction. Sites and saddles were run without spin, unless a test of each found a lower magnetic state. Each site and saddle is converged to 0.03 eV/Å on DFT's own forces, and each saddle's DFT curvature along its path is negative or nearly zero, unless a doubt says otherwise. Forces had an SCF tolerance of 1e-6 eV an atom, which is looser than the default. Each energy had the default, and the program's search for lower electronic states.", "PBEsol": "Converged in the same way at its own lattice constant (+0.6%), with a cutoff of 420 eV. Its points began at r²SCAN+rVV10's, and it had no search of its own for other sites or paths.", "RPBE": "Converged in the same way at its own lattice constant (+1.9%), with a cutoff of 420 eV. Its points began at r²SCAN+rVV10's, and it had no search of its own for other sites or paths.", "search": "The learned potential PET-MAD-S v1.6.0 and then PET-OMAD-S v1.0.0, corrected to this case's 61 r²SCAN+rVV10 points, proposed the structures. From 8 unlike places it found 0 sites and traced 0 paths between sites. Exchange with the surface's atoms isn't covered. Every energy here is DFT's, but which sites a saddle joins, and the stability of each point in other directions, rest on that corrected potential.", "left_out": "The energies have no zero-point or thermal part, and no spin–orbit coupling. The cell is neutral, and the surface has no defects but those named."}, "known_errors": ["No measurement on a strained, capped, alloyed or partly covered metal was compared. Against 87 measured barriers on flat faces, mostly of metals, r²SCAN+rVV10's median error is 26% (0.08 eV), more often too high than too low, which misses our mark of 20%. Between cases that share an adatom or a substrate and differ by over 0.1 eV, it has the right order in 169 of 186 pairs, with a mean error of 47% of the mean difference. The measurements have errors too, and those of different laboratories sometimes differ severalfold. On the 67 that all three have, the median errors are 25% in r²SCAN+rVV10, 26% in PBEsol and 19% in RPBE.", "Against 26 measured adsorption energies of metal atoms, nearly all on metals, r²SCAN+rVV10's median error is 26% (0.53 eV; always guessing the measured median gives 15%), and it binds too strongly in 21. That misses our mark of 10%.", "A harder search from other starts, begun on another potential, was made for 24 random cases of this sort. It changed none of 31 barriers by over 0.03 eV, and 2 more had a value in only one of the searches. Rearranged structures are only met by chance, and it met one over 0.1 eV below the usual search's lowest in 1 of those cases. In one its lowest site was 1.6 eV (20%) higher.", "In 15 random cases on flat metals, two more layers with a finer k-mesh and more vacuum changed barriers by a mean of 0.01 eV (2% of their mean size) and at most 0.03 eV, and adsorption energies by a mean of 0.04 eV (1% or less of their mean size) and at most 0.14 eV. In 1 case the larger cell gave no barrier. In one more the two cells' lowest sites were unlike structures, 2.8 eV apart.", "In 11 random cases on flat metals, a wider cell changed barriers by a mean of 0.01 eV (3% of their mean size) and at most 0.07 eV, and adsorption energies by a mean of 0.04 eV (1% of their mean size) and at most 0.11 eV. In one more the two cells' lowest sites were unlike structures, 1.1 eV apart."], "meanings": "An adsorption energy is from the clean slab and the free atom, and is negative where the atom binds. A barrier for hopping is the highest saddle on the lowest route that was found from the adatom's lowest site to a copy of it, less that site's energy. A structure counts as rearranged, and not as a site, if an atom of the slab has left its place, or if the adatom lies over 2 Å below where it would touch the slab from above (by covalent radii).", "energies_eV": {"adsorption energy in the rearranged structure": {"r²SCAN+rVV10": -4.919, "PBEsol": -4.528, "RPBE": -3.949}}, "not_found": ["r²SCAN+rVV10 has no barrier for hopping in the easiest direction, as the starts that were followed sank or reacted on the learned potential. That is no proof that DFT has no site on the surface."], "agreement_between_methods": ["They agree on the sign of each energy that more than one of them gives."], "sites_and_saddles_in_r²SCAN+rVV10": {"rearranged structure": {"nearest_neighbours_A": "1 Al at 2.53, 1 Al at 2.62, 1 Al at 2.63, 1 Al at 2.66, 1 Al at 2.67, 1 Al at 2.69, 1 Al at 2.70, 1 Al at 2.71, 1 Sb at 2.74", "height_over_the_clean_slab's_outermost_atom_A": -1.28, "most_displaced_atom_of_the_slab": "Sb, by 1.91 Å, with its neighbours 1 Al at 2.74, 1 Cu at 2.74, 2 Al at 2.75 Å", "adatom's_Bader_charge_e": -1.1, "adatom's_Hirshfeld_moment_muB": 0.0, "change_in_the_work_function_eV": 0.04, "atoms_around_the_adatom_A": "Cu 0.00 0.00 0.00; Al -1.27 -0.70 -2.07; Al -1.40 -2.21 0.22; Al 1.52 -0.73 -2.02; Al 0.21 1.71 -2.03; Al -2.65 0.23 0.19; Al 2.67 -0.01 0.35; Al -0.93 2.51 0.31; Al 1.28 -2.38 0.23; Sb 1.12 1.62 1.91; Al -2.64 1.76 -2.04; Al 0.09 -3.21 -2.00; Al 3.04 1.70 -1.91"}}, "clean_surface": {"work_function_eV": {"r²SCAN+rVV10": 4.43, "PBEsol": 4.37, "RPBE": 4.22}}, "free_atom": {"moment_muB": {"r²SCAN+rVV10": 1.0, "PBEsol": 1.0, "RPBE": 1.0}}, "run_times": ["r²SCAN+rVV10 relaxation of a bulk metal in the DFT code (1 atoms): 7 s on 8 vCPUs (AMD EPYC).", "r²SCAN+rVV10 relaxation of a clean slab (64 atoms): 95 s on 16 vCPUs (AMD EPYC).", "search for sites and paths on the learned potential PET-MAD-S v1.6.0 (65 atoms): 118 s on 8 vCPUs (Intel Xeon).", "r²SCAN+rVV10 single points that steer the search in the DFT code, 7 runs (65 atoms): 16 to 19 s each on one H100.", "search for sites and paths on the learned potential PET-OMAD-S v1.0.0, corrected to the DFT points so far, 3 runs (65 atoms): 76 to 1,308 s each on 8 vCPUs (AMD EPYC, Intel Xeon).", "r²SCAN+rVV10 points that settle a minimum, and its search for lower states, in the DFT code, 3 runs (65 atoms): 35 to 47 s each on one H100.", "r²SCAN+rVV10 points that settle a saddle, and its search for lower states, in the DFT code, 2 runs (65 atoms): 36 to 48 s each on one H100.", "r²SCAN+rVV10 single point of a clean slab, with the search for lower states, in the DFT code (64 atoms): 18 s on one H100.", "r²SCAN+rVV10 states of a free atom in the DFT code (1 atoms): 31 s on 8 vCPUs (AMD EPYC).", "PBEsol relaxation of a bulk metal in the DFT code (1 atoms): 5 s on 8 vCPUs (AMD EPYC).", "PBEsol relaxation of a clean slab, 2 runs (64 atoms): 8 to 15 s each on one H100.", "PBEsol single point of a clean slab, with the search for lower states, in the DFT code (64 atoms): 14 s on one H100.", "PBEsol states of a free atom in the DFT code (1 atoms): 11 s on 8 vCPUs (AMD EPYC).", "PBEsol points that settle a minimum, and its search for lower states, in the DFT code (65 atoms): 27 s on one H100.", "RPBE relaxation of a bulk metal in the DFT code (1 atoms): 6 s on 8 vCPUs (AMD EPYC).", "RPBE relaxation of a clean slab, 2 runs (64 atoms): 12 to 14 s each on one H100.", "RPBE single point of a clean slab, with the search for lower states, in the DFT code (64 atoms): 16 s on one H100.", "RPBE states of a free atom in the DFT code (1 atoms): 11 s on 8 vCPUs (AMD EPYC).", "RPBE points that settle a minimum, and its search for lower states, in the DFT code (65 atoms): 30 s on one H100."]}